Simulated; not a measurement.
{"material": "amorphous Ge₁₈Ga₁₆Te₆₆", "nominal_atomic_percent": {"Ga": 16.0, "Ge": 18.0, "Te": 66.0}, "how_its_cells_were_made": "A learned potential (a NEP) cooled 6 melts of about 100 atoms (starting temperature 1200 K) at 0.7 K/ps, under 0.3 GPa, and another, PET-MAD, annealed them. VASP, in r²SCAN+rVV10 without spin, then relaxed each glass's atoms and volume at 0 K. The melts were cooled under a load, which was chosen to bring six trial glasses near their measured densities. So fast a quench leaves more disorder than a real glass has, and the composition may really crystallise or unmix.", "cell": "Number 2 of 6. One cell's values scatter about the glass's.", "atoms_in_the_cell": {"Ga": 16, "Ge": 18, "Te": 66}, "structure": {"method": "A learned potential's quench, last relaxed in r²SCAN+rVV10 by our DFT code.", "cubic_cell_side_angstrom": 15.004, "positions_angstrom": {"Ga": [[10.48, 14.99, 10.16], [6.17, 14.06, 14.97], [1.5, 9.86, 8.38], [3.7, 10.7, 2.04], [13.57, 1.03, 13.28], [7.52, 10.76, 1.16], [3.98, 4.46, 5.29], [14.59, 6.96, 10.14], [12.02, 1.3, 4.12], [8.34, 2.38, 9.22], [5.56, 13.1, 3.49], [7.19, 11.48, 12.23], [7.98, 7.91, 14.37], [12.77, 14.11, 7.18], [12.0, 2.22, 7.27], [1.9, 13.68, 8.92]], "Ge": [[14.27, 11.87, 2.72], [0.97, 4.13, 2.85], [0.43, 10.13, 14.92], [11.14, 11.42, 4.57], [1.0, 3.43, 13.04], [2.28, 6.2, 8.4], [4.29, 11.74, 6.87], [12.03, 3.23, 1.05], [2.26, 7.75, 3.05], [11.54, 10.73, 0.2], [10.15, 8.29, 6.47], [2.31, 1.36, 10.94], [8.23, 6.21, 8.33], [6.48, 0.55, 6.16], [13.82, 7.47, 6.73], [14.34, 2.55, 1.8], [9.47, 3.37, 4.36], [6.65, 5.55, 11.57]], "Te": [[4.5, 6.57, 3.84], [2.76, 8.7, 0.48], [9.28, 8.96, 10.15], [8.87, 11.98, 5.84], [14.67, 9.88, 12.42], [5.97, 1.66, 0.28], [14.35, 1.13, 7.46], [11.55, 5.75, 1.5], [12.59, 13.66, 13.63], [11.54, 8.82, 4.36], [12.15, 3.8, 5.12], [3.0, 1.04, 8.48], [9.57, 9.04, 1.18], [3.95, 13.25, 1.35], [2.62, 4.6, 0.88], [12.99, 6.02, 11.95], [4.28, 12.6, 9.49], [4.27, 4.5, 8.04], [6.17, 13.85, 12.4], [11.56, 12.61, 2.26], [1.53, 12.05, 6.88], [5.71, 6.82, 9.38], [9.24, 5.72, 3.03], [2.36, 14.23, 12.4], [3.2, 10.12, 10.41], [11.48, 6.49, 7.74], [14.28, 0.4, 3.26], [7.76, 3.83, 7.16], [9.76, 11.64, 11.85], [4.2, 14.14, 5.51], [13.98, 9.26, 8.94], [11.76, 2.88, 13.51], [9.97, 14.41, 12.74], [10.23, 1.72, 2.17], [12.32, 8.58, 12.81], [3.46, 3.31, 12.17], [0.43, 12.67, 0.29], [10.62, 0.24, 6.08], [6.0, 10.4, 3.34], [0.01, 6.49, 3.37], [7.68, 7.61, 6.12], [2.56, 8.14, 6.72], [1.86, 10.21, 3.89], [6.85, 5.87, 0.54], [8.14, 14.81, 8.98], [7.76, 14.39, 4.0], [8.96, 6.76, 12.19], [12.19, 13.14, 9.5], [0.16, 13.45, 10.83], [6.01, 2.85, 4.48], [0.72, 1.43, 14.85], [4.98, 6.16, 13.47], [13.55, 9.35, 1.56], [4.31, 1.91, 2.45], [1.82, 3.02, 5.03], [2.12, 7.03, 10.89], [13.37, 11.94, 5.83], [10.37, 10.51, 7.82], [10.99, 2.65, 9.7], [0.37, 5.56, 14.41], [14.7, 2.14, 11.04], [8.41, 13.11, 0.85], [7.05, 3.0, 11.45], [6.61, 9.79, 10.05], [6.17, 9.84, 14.06], [14.87, 5.19, 8.13]]}}, "density": {"method": "The volume that VASP's r²SCAN+rVV10 gave after the learned potential's quench.", "known_error": "It was about 4% under the measured density in 32 chalcogenide glasses and films.", "g_per_cm3": 5.33}, "thermal_conductivity": {"method": "Calculated by the harmonic theory of Allen and Feldman, in r²SCAN+rVV10 without spin, by our plane-wave PAW DFT code. That relaxed the cell's atoms again at its volume, to 0.003 eV/Å, and found its force constants by perturbation theory, at 420 eV and Γ. They were interpolated to 4×4×4 wavevectors. The long-ranged forces of the Born charges are left out in this cell, where the filled and empty levels at that k-point, which may be a defect's, lie within 0.5 eV, and the levels there are smeared by 0.05 eV. A mode's diffusivity sums its couplings to the others by the heat flux, and we gave that sum's delta function a Gaussian's standard deviation of 0.31 meV, which is four spacings of the lower half of the modes. The modes have Bose–Einstein statistics, and the structure is frozen at every temperature. Anharmonicity, the long free paths of sound waves, any electrons' heat and a film's interfaces are left out.", "known_error": "It usually reads low, and it failed its check on changes. For about 35 chalcogenide glasses and films at room temperature, it gave a median of about 0.75 of the measured value, and 0.6 to 1.15 for eight in ten. Most bulk selenides read about 0.7, as did Ge₂Sb₂Te₅, the best-measured film, while one laboratory's films and two Te-rich glasses mostly read high. It followed the changes among bulk Ge–Ga–Se glasses, but among like tellurides it did worse than assuming none. Other temperatures are unchecked, and many such glasses soften or crystallise below 600 K.", "at_300_k_w_per_m_k": 0.13, "along_x_y_and_z_at_300_k_w_per_m_k": [0.121, 0.123, 0.147], "by_temperature_w_per_m_k": {"100 K": 0.123, "150 K": 0.127, "200 K": 0.129, "250 K": 0.13, "300 K": 0.13, "400 K": 0.131, "500 K": 0.131, "600 K": 0.131}}, "run_times": ["r²SCAN+rVV10 relaxation, perturbation theory and Allen–Feldman sums in our DFT code (100 atoms): 4,268 s on 16 vCPUs (AMD EPYC)."]}